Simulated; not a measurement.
{"formula": "Rb2IrCl4F2", "space_group": "C2/m", "property": "magnetic ground state among collinear orders", "method": {"name": "r²SCAN+rVV10", "program": "The DFT code, and the DFT code for spin–orbit coupling, in r²SCAN's locally collinear form", "known_error": "On insulators without a U in our tests, it told rightly whether a magnet has a net moment or is an antiferromagnet in 124 of 135, missed measured ordered moments by 0.4 μB on average, and gave an order to 9 of 22 that really have none. Its competing phases and elements may have used any of our builds. Put on one zero, their energies agreed within 0.13 meV per atom in nine of ten, but about one magnetic run in fifty ended in another state."}, "notes": ["The moments are spins alone, and a site's is that within a sphere whose radius is about 0.4 of its atom's shortest bond. That holds only a third to three quarters of a 4d or 5d ion's spin.", "The values with spin–orbit coupling rest on a further run, with no atom moved and the spins started along c. All the others leave it out.", "Without a U, the gap in r²SCAN+rVV10 of a compound with moments on an open d shell can be several times too narrow.", "The magnetic orders were compared without spin–orbit coupling, which is strong on Ir, and can change which is lowest."], "caution": "Some of these results are doubtful; see the notes after them.", "values": {"magnetic_order": "ferromagnetic", "kind_of_order_is_decided_in_this_method": false, "net_moment_μB_per_formula_unit": 1.0, "magnetisation_T": 0.054, "site_moments_μB": {"Ir": 0.48, "F": 0.07}, "with_spin_orbit": {"sizes_of_spin_moments_μB": {"Ir": 0.02}, "net_spin_moment_μB_per_formula_unit": 0.06}, "without_it_on_the_same_k_points": {"sizes_of_spin_moments_μB": {"Ir": 0.49}, "net_spin_moment_μB_per_formula_unit": 1.0}, "list_of_orders": [{"order": "parallel spins", "energy_meV_per_magnetic_atom": 0}, {"order": "spins opposed in half of the Ir–Ir pairs at 6.67 Å, half at 6.71 Å and none at 6.92 Å", "energy_meV_per_magnetic_atom": 0.1}, {"order": "spins opposed in half of the Ir–Ir pairs at 6.67 Å, half at 6.71 Å and all at 6.92 Å", "energy_meV_per_magnetic_atom": 0.3}, {"order": "spins opposed in all of the Ir–Ir pairs at 6.67 Å, none at 6.71 Å and all at 6.92 Å", "energy_meV_per_magnetic_atom": 0.3}]}, "structure": {"cell": {"a": 11.464, "b": 6.818, "c": 6.922, "beta": 126.6}, "sites": [["Rb", "4i", 0.2494, 0, 0.7071], ["Ir", "2a", 0, 0, 0], ["Cl", "8j", 0.0278, 0.2406, 0.7915], ["F", "4i", 0.2075, 0, 0.2549]], "relaxed_in": "r²SCAN+rVV10", "starting_structure": "a calculated one from the Alexandria database"}, "ground_state": {"method": "r²SCAN+rVV10", "program": "The DFT code, and the DFT code for spin–orbit coupling, in r²SCAN's locally collinear form", "energy_above_hull_meV_per_atom": 28}, "notes_on_the_results": {"notes": ["By their coarse meshes of k-points, the list's energies can be several meV off.", "The lowest orders that were compared lie within 1 meV per magnetic atom of each other, so in this method the crystal would order only below about 10 K, if at all, unless other pairs of spins couple more strongly.", "The magnetic order is undecided, since the lowest states are too close to rank with confidence. One of them has opposed spins and no net moment, and the values are for another.", "This is the lowest state found from 11 collinear starts. The list's distances and energies, per Ir, are from rougher runs with fewer k-points, on the structure relaxed from parallel spins. With the full k-points, and relaxed only where that promised a gain, the best other state lies 0.1 meV per Ir higher. The gap depends on the order: in r²SCAN+rVV10 and on the same k-points, another state, with opposed spins and no net moment, has a gap that is 0.12 eV wider. The list leaves out further states, from +0.7 up.", "The two runs' gaps are 0.57 eV with the coupling and 0.28 eV without it, and the gap that is given adds that change to the ground state's own.", "With spin–orbit coupling, Ir's spin density can point many ways within each atom, and r²SCAN has no unique form for that. The run with it takes the locally collinear form, which follows the spin's direction at each point. The gap and Ir's spin can depend strongly on that choice, and on the code. The projected form, which is the DFT code's default and takes only the spin along one axis, tends to give narrower gaps, and the multicollinear form wider ones. None is known to be the most accurate.", "The integral of the spin density's size, whatever its direction, is 1.09 μB per formula unit with the coupling and 1.11 without it."]}}